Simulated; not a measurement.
{"formula": "Ca3NiPd", "space_group": "P2_1/m", "property": "relaxed structure and formation energy", "method": {"name": "r²SCAN", "program": "dft", "known_error": "On alloys and other crystals with few anions or none in our tests, it missed measured formation enthalpies by 0.05 eV per atom and volumes by 1.5% on average. Its competing phases and elements may have used any of our builds. Put on one zero, their energies agreed within 0.13 meV per atom in nine of ten, but about one magnetic run in fifty ended in another state."}, "notes": ["A learned potential took the relaxation's first steps, and DFT finished it. No distortion of lower symmetry was looked for, except any that an order of spins or orbitals brings, so the crystal may be unstable against one.", "The hull is built from a list of measured and predicted phases of these elements, in the same method. Most of those were relaxed by a learned potential and then loosely by DFT, which in a few left the potential's cell as it was.", "In our tests the cohesive energies of 22 transition metals missed by 0.4 eV per atom on average, and a compound carries its elements' errors in proportion.", "The states at the Fermi level are averaged over about 0.1 eV.", "A label such as Ca1 counts that element's sites, in the structure's order.", "Our list of phases has no other structure of this formula, so none was compared."], "values": {"formation_energy_eV_per_atom": -0.34, "energy_above_hull_meV_per_atom": 35, "cohesive_energy_eV_per_atom": 3.34, "band_gap_eV": 0.0, "states_at_fermi_level_per_eV_per_atom": 0.5, "unenhanced_sommerfeld_coefficient_mJ_per_K2_per_mol_of_atoms": 1.17, "density_g_per_cm3": 3.8, "volume_Å3_per_atom": 24.95, "magnetic_order": "none", "dimensions_of_bonding": 3, "is_polar": false, "nearest_neighbours_Å": {"Ni–Ni": 2.24, "Ca–Ni": 2.85, "Ca–Pd": 2.97}, "neighbours": {"Ca1": "3 Ni (1 at 2.85 and 2 at 3.16 Å), 3 Pd (2 at 3.06 and 1 at 3.81 Å) and 5 Ca (4 at 3.57 and 1 at 3.60 Å)", "Ca2": "1 Ni at 2.92 Å, 3 Pd (2 at 2.97 and 1 at 3.12 Å) and 7 Ca at 3.50 to 3.60 Å", "Ca3": "3 Ni (1 at 2.89 and 2 at 3.23 Å), 3 Pd (2 at 3.11 and 1 at 3.25 Å) and 6 Ca (2 at 3.55, 2 at 3.57 and 2 at 3.72 Å)", "Ni": "2 Ni at 2.24 Å (137° apart) and 7 Ca at 2.85 to 3.23 Å", "Pd": "9 Ca (8 at 2.97 to 3.25 and 1 at 3.81 Å)"}, "lowest_mixture_of_other_formulas": [{"formula": "Ca5Pd2", "space_group": "C2/c", "share_of_atoms": 0.7, "formation_energy_eV_per_atom": -0.484, "structure_is_from": "the Materials Project"}, {"formula": "CaNi2", "space_group": "Fd-3m", "share_of_atoms": 0.3, "formation_energy_eV_per_atom": -0.121, "structure_is_from": "the Materials Project"}], "energy_above_that_mixture_meV_per_atom": 35}, "structure": {"cell": {"a": 7.935, "b": 4.168, "c": 8.19, "beta": 112.93}, "sites": [["Ca", "2e", 0.0883, 0.25, 0.2263], ["Ca", "2e", 0.3078, 0.25, 0.9157], ["Ca", "2e", 0.6399, 0.25, 0.4124], ["Ni", "2e", 0.0358, 0.25, 0.5518], ["Pd", "2e", 0.647, 0.25, 0.8124]], "relaxed_in": "r²SCAN", "before_relaxation": {"source": "a calculated one from the Alexandria database", "space_group": "P2_1/m", "cell": {"a": 7.962, "b": 4.21, "c": 8.219, "beta": 113.04}, "sites": [["Ca", "2e", 0.0842, 0.25, 0.2242], ["Ca", "2e", 0.3105, 0.25, 0.9173], ["Ca", "2e", 0.6404, 0.25, 0.4137], ["Ni", "2e", 0.039, 0.25, 0.5559], ["Pd", "2e", 0.6492, 0.25, 0.8123]]}}, "notes_on_the_results": {"notes": ["The formation energy is relative to fcc Ca, ferromagnetic fcc Ni and fcc Pd (ferromagnetic in r²SCAN, unlike the real metal; the moments lower that metal by about 10 meV per Pd atom).", "The relaxed crystal is itself among the listed phases, one from Alexandria.", "No lower state came from starting with parallel or opposed spins."]}, "run_times": {"relaxation_and_ground_state": ["The learned potential PET-OMat, first guess at the structure, which DFT may not use (10 atoms): 8 s on 4 vCPUs (Intel Xeon).", "r²SCAN single point, 5 runs (10 atoms): from 14 s (144 k-points, light settings) to 40 s (48 k-points, spin-polarised) on 4 vCPUs (AMD EPYC), summing to 99 s.", "r²SCAN single point, 9 runs: from 10 s (10 atoms, 140 k-points, spin-polarised, light settings) to 31 s (20 atoms, 72 k-points, spin-polarised, light settings) on 16 vCPUs (AMD EPYC), summing to 2.8 min.", "r²SCAN relaxation (10 atoms, 144 k-points, 5 steps): 15 s on 16 vCPUs (AMD EPYC).", "r²SCAN single point with band energies (10 atoms, 180 k-points, bands at 265 k-points): 25 s on 16 vCPUs (AMD EPYC).", "Together these used 62 vCPU-minutes."]}}